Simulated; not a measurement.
{"formula": "Sr2VO(AsO4)2", "space_group": "Cc", "property": "magnetic ground state among collinear orders", "method": {"name": "r²SCAN+U (U = 1 eV on V)", "program": "dft", "known_error": "On oxides and halides with a U in our tests, it told rightly whether a magnet has a net moment or is an antiferromagnet in 158 of 184, missed measured ordered moments by 0.3 μB on average, and gave an order to 10 of 11 that really have none. Its competing phases and elements may have used any of our builds. Put on one zero, their energies agreed within 0.13 meV per atom in nine of ten, but about one magnetic run in fifty ended in another state."}, "notes": ["The moments are spins alone, and a site's is that within a sphere whose radius is about 0.4 of its atom's shortest bond.", "A label such as O9 counts that element's sites, in the structure's order.", "A U can give moments to a compound with one d electron that really has none, as it does the metal SrVO₃, and VO₂, whose ions really pair."], "caution": "Some of these results are doubtful; see the notes after them.", "structure": {"cell": {"a": 7.52, "b": 16.302, "c": 6.883, "beta": 120.27}, "sites": [["Sr", "4a", 0, 0.0447, 0], ["Sr", "4a", 0.0018, 0.3756, 0.4964], ["V", "4a", 0.2239, 0.2447, 0.2221], ["As", "4a", 0.0022, 0.4224, 0], ["As", "4a", 0.002, 0.1623, 0.5014], ["O", "4a", 0.1134, 0.1023, 0.7305], ["O", "4a", 0.1415, 0.3606, 0.2302], ["O", "4a", 0.172, 0.2258, 0.48], ["O", "4a", 0.1715, 0.4812, 0.9773], ["O", "4a", 0.3292, 0.0219, 0.5242], ["O", "4a", 0.3383, 0.2702, 0.0203], ["O", "4a", 0.37, 0.1386, 0.2675], ["O", "4a", 0.3865, 0.3983, 0.774], ["O", "4a", 0.5036, 0.2871, 0.5095]], "relaxed_in": "r²SCAN+U (U = 1 eV on V)", "starting_structure": "a calculated one from the Materials Project"}, "values": {"magnetic_order": "ferromagnetic", "kind_of_order_is_decided_in_this_method": false, "net_moment_μB_per_formula_unit": 1.0, "magnetisation_T": 0.064, "site_moments_μB": {"V": 0.74, "O9": -0.11}, "list_of_orders": [{"order": "spins opposed in none of the V–V pairs at 3.60 Å, all at 6.25 Å and half at 8.69 Å", "energy_meV_per_magnetic_atom": -0.1}, {"order": "parallel spins", "energy_meV_per_magnetic_atom": 0}, {"order": "spins opposed in none of the V–V pairs at 3.60 Å, none at 6.25 Å and all at 8.69 Å", "energy_meV_per_magnetic_atom": 0.0}, {"order": "spins opposed in half of the V–V pairs at 3.60 Å, half at 6.25 Å and half at 8.69 Å", "energy_meV_per_magnetic_atom": 0.7}, {"order": "spins opposed in all of the V–V pairs at 3.60 Å, all at 6.25 Å and none at 8.69 Å", "energy_meV_per_magnetic_atom": 1.3}]}, "ground_state": {"method": "r²SCAN+U", "program": "dft", "energy_above_hull_meV_per_atom": 0}, "notes_on_the_results": {"notes": ["By their coarse meshes of k-points, the list's energies can be several meV off.", "The magnetic order is undecided, since the lowest states are too close to rank with confidence. One of them has opposed spins and no net moment, and the values are for another. The pairs that O bridges at over 140° are V–O–V at 3.60 Å (143°).", "No state is clearly lower than this one, of those found from ten collinear starts. The list's distances and energies, per V, are from rougher runs with fewer k-points, on the structure relaxed from parallel spins. With the full k-points, and relaxed only where that promised a gain, the best other state lies 0.1 meV per V lower. That is so slight that parallel spins are shown by convention. The gap depends on the order: in r²SCAN+U and on the same k-points, another state, with opposed spins and no net moment, has a gap that is 0.09 eV wider. In the rougher runs, an opposed order at +1.3 meV per V has a gap in r²SCAN+U that is 0.32 eV wider than parallel spins'. The list leaves out further states, from +0.7 up.", "The electrons with a U may settle in several states, and this is the lowest that a search found in this cell."]}}